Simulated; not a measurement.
{"property": "binding energies and charge levels of a defect pair", "host": "In₀.₅Ga₀.₅As, with In and Ga in alternate (001) planes (the real alloy is mostly random)", "formula": "InGaAs2", "space_group": "P-4m2", "defect": "Be on a site of Ga next to Be on a site of Ga", "symbol": "Be_Ga–Be_Ga", "method": "The defects' values and the gaps are calculated by DFT, and not measured. The main ones are the hybrid HSE06's, with r²SCAN's beside them where those were obtained. The program is the DFT code, a plane-wave PAW code, at 420 eV, with one mean-value k-point in each supercell. In every functional the cell is held at r²SCAN's lattice, and the host's sites and the distances between them are r²SCAN's. At each charge r²SCAN relaxed many starts in the small cell (sites, bonds made or broken, spins and random moves), and the best of those in the main cell. HSE06 then relaxed the best few at the charges that might be stable, with further starts where a carrier might settle on one atom. In the main cell the lowest states' energies add r²SCAN's change from that k-point to a 2×2×2 mesh. Charged cells have Kumagai and Oba's correction (Phys. Rev. B 89, 195205), by our own code, with the static permittivity. Band edges are the perfect crystal's in the same functional, a hybrid's from a coarse mesh plus r²SCAN's change to a fine one, and they aren't shifted to the measured gap. As a check of the size, r²SCAN's lowest structures were relaxed again in the large cell. There is no spin–orbit coupling, dispersion term or vibrational energy. Each run's spin is collinear and fixed. Open shells with no net spin were tried only on dangling bonds in a covalent crystal, or where some moments had turned over by themselves. Holes on separate anions were mostly tried only with parallel spins, so their net spin is undecided.", "known_error": "Against 60 measured levels of pairs, most of them in Si and none a deep one in an oxide, this method's HSE06 missed by 0.09 eV on average and by at most 0.42, so close levels or spins may be in the wrong order, and 14 of the 60 came out metastable or at or beyond a band's edge. Against 18 measured binding energies HSE06 missed by 0.21 eV on average and by at most 0.74, nearly always binding too strongly. Other functionals' values weren't checked against measurements. Levels in wide-gap oxides and nitrides are probably less sure, since they move with the share of exact exchange. The large cell moved about 95% of r²SCAN's levels and bindings by 0.09 eV or less, though it tends to move a layered host's further. Searching 61 defects again, with three times the random moves, found a lower state in HSE06 for 5 of them, by 0.2 to 0.5 eV, and at 7 of 183 stable charges.", "definitions": "The two parts are nearest neighbours of their kinds of site, and an interstitial lies beside its partner or on an atom beside it. A binding energy is the separate parts' energy less the pair's, so it's positive where they attract. At a fixed charge the parts share it in the cheapest way that their counted states allow, which may leave a hole (h⁺) or an electron (e⁻) to the crystal. At a given Fermi level each has its own stable charge, and electrons come and go at that level. A neutral defect is the lowest of its neutral state and its charged ones with their carriers given to the crystal, at the band's edge or self-trapped. Each charge has the lowest sites, shape and spin that were found for it, so a level may join states on unlike sites. Levels are thermodynamic. Stable charges, structures and unlabelled values are HSE06's. A level at or just beyond an edge is of a localised state, and may lie inside the real gap, above all where HSE06's is too narrow. Another functional's values are for the same charges, from its own valence band, and may lie outside its own gap. They're left out where no such state was obtained in it, or its lowest isn't counted. A state isn't counted if a carrier has over 30% of its weight spread on the far half of the atoms, so shallow, hydrogen-like levels are missing, and such a donor or acceptor shows as charged across the gap. Nor is one in which the host breaks down at an extreme charge, by joining its anions with more holes than the parts bring or by further atoms leaving their sites, though most that have a milder charge's shape do count, as do most pairs with v_O at +2. Such states weren't searched in full. A state's energy is its cell's less the perfect cell's, with its electrons exchanged at the valence band's top and no reservoir for its atoms. Its nearest atoms are in Å from its middle. An atom's moment is the spin in its share of the cell, which can be a neighbour's dangling bond's. A small v is a vacancy.", "notes_with_values_in_HSE06_unless_they_name_another_method": ["Some of these results are doubtful; see the notes after them."], "band_gap_eV": {"HSE06": 0.63, "r2SCAN": 0.29}, "binding_energies": {"at_fixed_charge": [{"reaction": "Be_Ga(-1) + Be_Ga(-1) → Be_Ga–Be_Ga(-2)", "binding_eV": {"HSE06": -0.3, "r2SCAN": -0.29, "r2SCAN_in_the_large_cell": -0.28}}], "by_fermi_level_in_HSE06": [{"fermi_level": "the valence band's top", "reaction": "Be_Ga(-1) + Be_Ga(-1) → Be_Ga–Be_Ga(-2)", "binding_eV": {"HSE06": -0.3}}, {"fermi_level": "mid-gap", "reaction": "Be_Ga(-1) + Be_Ga(-1) → Be_Ga–Be_Ga(-2)", "binding_eV": {"HSE06": -0.3}}, {"fermi_level": "the conduction band's bottom", "reaction": "Be_Ga(-1) + Be_Ga(-1) → Be_Ga–Be_Ga(-2)", "binding_eV": {"HSE06": -0.3}}], "between_neutral_defects_in_HSE06": {"binding_eV": {"HSE06": -0.3}, "with_their_carriers_in_the_crystal": ["Be_Ga–Be_Ga(-2)", "Be_Ga(-1)"]}, "further_apart_in_r2SCAN": {"charge": -2, "about": "Some pairings beyond nearest neighbours, on the nearest pair's kinds of site, each relaxed once at its spin, with no search. A negative energy means that it's bound more strongly.", "pairings": [{"sites_apart_Å": 5.87, "energy_above_the_nearest_pair_eV": {"r2SCAN": -0.1}}, {"sites_apart_Å": 5.92, "energy_above_the_nearest_pair_eV": {"r2SCAN": -0.11}}]}}, "stable_charges_in_HSE06": [-2], "charge_transition_levels": [], "parts_alone": {"Be_Ga": {"stable_charges_in_HSE06": [-1], "charge_transition_levels": []}}, "states": [{"method": "HSE06, with r²SCAN's change to the finer mesh in its energy", "charge": 0, "stable_for_fermi_levels_eV": null, "net_spin_μB": 0, "structure": "One Be lies 0.58 Å from a 4-fold site of Ga, with 3 As at 2.22 to 2.23 Å. One Be lies 0.32 Å from a 4-fold site of Ga, with 4 As at 2.23 to 2.29 Å. Those two atoms are 4.64 Å apart. Of the host's other atoms, these have drawn together: As–As from 4.15 to 2.54 Å. Of the host's other atoms, these have drawn apart: Ga–As from 2.48 to 3.68 Å.", "energy_eV": {"HSE06": 7383.97}, "of_which_Kumagai_Oba_correction_eV": 0}, {"method": "HSE06, with r²SCAN's change to the finer mesh in its energy", "charge": -2, "stable_for_fermi_levels_eV": [0.0, 0.63], "net_spin_μB": 0, "structure": "One Be lies on a 4-fold site of Ga, with 4 As at 2.31 to 2.34 Å. One Be lies on a 4-fold site of Ga, with 4 As at 2.31 to 2.34 Å. Those two atoms are 4.03 Å apart.", "energy_eV": {"HSE06": 7383.719}, "of_which_Kumagai_Oba_correction_eV": 0.437, "nearest_atoms": ["Be -2.01 0.00 0.00", "Be 2.01 0.00 0.00", "As 0.00 0.01 -1.13", "As -2.06 -1.93 1.30", "As 2.07 -1.93 1.30", "As -2.06 1.94 1.29", "As 2.07 1.94 1.29", "As -4.00 0.01 -1.24", "As 4.00 0.01 -1.24"]}], "search": {"charges_tried": [-4, -3, -2, -1, 0, 1, 2], "r2SCAN_relaxations_in_the_small_cell": 265, "r2SCAN_relaxations_in_the_main_cell": 15, "HSE06_relaxations": 3}, "host_crystal": {"lattice": "relaxed in r²SCAN", "primitive_cell_Å": ["4.1527 0.0000 0.0000", "0.0000 4.1527 0.0000", "0.0000 0.0000 5.9236"], "atoms_Å": ["In 0.0000 0.0000 0.0000", "Ga 2.0764 2.0764 2.9618", "As 0.0000 2.0764 1.5987", "As 2.0764 0.0000 4.3249"], "static_permittivity_in_r2SCAN_xx_yy_zz": [13.7, 13.7, 13.3], "supercells": {"small": {"atoms": 64, "nearest_image_Å": 11.7}, "main": {"atoms": 216, "nearest_image_Å": 17.6, "matrix": [[3, -3, 0], [3, 3, 0], [0, 0, 3]], "k_point": [0.23, -0.23, -0.25]}, "large": {"atoms": 408, "nearest_image_Å": 24.2}}}, "notes_on_the_results": {"notes_with_values_in_HSE06_unless_they_name_another_method": ["Be_Ga–Be_Ga(-2) is metastable: in r²SCAN the same atoms are 0.25 eV lower as another defect, which isn't counted and wasn't itself searched. There: One Be lies on a 4-fold site of Ga, with 4 As at 2.29 to 2.33 Å. One Be lies on a 4-fold site of In, with 4 As at 2.30 to 2.33 Å. One In lies on a 4-fold site of Ga, with 4 As at 2.64 to 2.65 Å."]}, "run_times": ["search of many r²SCAN relaxations, four at a time, in the small cell, 9 runs (64 atoms): 654 to 3,265 s each on 16 vCPUs (AMD EPYC, Intel Xeon).", "r²SCAN relaxation, in the main cell, 18 runs: 7 to 21 s each on one H100.", "HSE06 band edges, in the primitive cell (4 atoms): 13 s on 32 vCPUs (AMD EPYC).", "r²SCAN band edges, in the primitive cell, 2 runs (4 atoms): 5 to 14 s each on 32 vCPUs (AMD EPYC).", "HSE06 relaxation, in the main cell, 4 runs: 20 to 21 s each on one H100.", "r²SCAN single point, in the main cell on 2×2×2 k-points, 7 runs: 12 to 13 s each on one H100.", "r²SCAN single point, in the main cell, 2 runs: 6 s each on one H100.", "r²SCAN relaxation, in the large cell, 3 runs: 15 to 19 s each on one H100."]}